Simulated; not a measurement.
{"property": "migration barrier of a dopant or an impurity", "host": "Al2O3", "host_structure": "θ-phase", "guest": "Cl", "defect": "interstitial Cl", "charge": 1, "unpaired_electrons": 0, "choice_of_charge": "A rough first look in r²SCAN tried the charges +1 and −1. This one was taken as the lowest of those over part of the gap. It needn't be the stable one at a given Fermi level.", "definition": "The highest point of the lowest path that was found on which the guest can travel without end in at least one direction, counted from the defect's lowest form (a form is a relaxed local minimum), at a fixed charge and spin. As for diffusion in equilibrium, the path needn't pass through that form, though a guest that starts there has to get out of it first. The guest may take a host atom's site while that atom stays beside it (within 3.3 Å for the lowest form, unless the path has a lower one, and about 4.7 Å on the way, or 0.3 Å more in the larger cell). It leaves out the energy to form the defect, and any trapping at others.", "method": "Plane-wave PAW DFT in our DFT code, on the host's r²SCAN lattice, with the supercell fixed and all atoms free. Forms were relaxed from many starts and joined by climbing-image elastic bands, in r²SCAN at 420 eV, in 100 sites with one mean-value k-point. The search then went on from its low forms and hops in 240 sites with the Γ point. In all it took 143 relaxations and 117 bands in r²SCAN. r²SCAN's barrier is from single points on the deciding structures, at 520 eV with one mean-value k-point. HSE06's adds to each of those the change from r²SCAN to HSE06 in the 100-site cell, where both relaxed the forms and the bands. HSE06 had no search of its own. The barrier has no spin polarisation. Single points at 420 eV, with the searches' k-points, then tested the lowest form and the highest saddle against r²SCAN's triplet and, if that lay under 2.5 eV above, against a start with opposite spins. Warnings about magnetism can come from those. A charged cell has a uniform background, and no correction, which would nearly cancel in a barrier. There is no zero-point, thermal, spin–orbit or added dispersion term.", "known_errors": "Against measured barriers of interstitials, r²SCAN missed 13 in covalent semiconductors, mostly silicon, by 0.11 eV on average (at worst 0.75 too low); 5 of H, Li and He in TiO₂, SnO₂ and In₂O₃ by 0.42 eV on average (at worst 1.15 too low); and 10 loosely measured ones, most in nitrides, by 0.43 eV on average (at worst 1.15 too low). HSE06 did about as well. None was of a halogen or in HfO₂, ZrO₂ or Al₂O₃, and a measured barrier can include trapping or be along a harder direction. The search can miss a lower form or path. A second one, with other random starts and twice the effort, moved 3 of 97 barriers by over 0.1 eV. VASP, on the same structures, came within 0.02 eV of 18 r²SCAN barriers of closed-shell defects in hosts with a gap, on average, and 0.11 at worst.", "migration_barrier_eV": {"r2SCAN": 0.24, "HSE06": 0.21}, "r2SCAN_barrier_is_for_travel": "along [0 1 0]", "directions": {"about": "These are r²SCAN's as relaxed, and those by extent count from form A. Directions and planes are in the conventional cell, and stand for their equivalents, which together may span more dimensions than one path does. All but the lowest had a lighter search, and so are upper bounds.", "r2SCAN_barriers_by_extent_of_travel_eV": {"along [0 1 0]": 0.24, "within the (2 0 -1) plane": 2.51, "in all three dimensions": 2.73}, "if_it_never_rests_on_a_host_site": {"r2SCAN_barrier_eV": 0.23, "from_a_form_whose_r2SCAN_energy_is_eV": 0.01, "which_is": "Cl between the sites. Nearest to the guest are 2 O at 1.83 Å."}}, "path": {"about": "Structures and energies here are r²SCAN's as relaxed, before the final single points, and energies count from form A. A letter stands for all of a form's copies by symmetry, and a hop may be taken either way. Up to five of the lowest forms are listed, with those on the path. Other atoms than those named may lie well off their sites.", "forms": {"A": {"r2SCAN_energy_eV": 0.0, "is": "Cl 0.3 Å from a site of O, with a displaced O atom 2.9 Å from it. Nearest to the guest are 3 Al at 2.22 to 2.37 Å and 2 O at 2.73 to 2.78 Å."}, "B": {"r2SCAN_energy_eV": 0.01, "is": "Cl between the sites. Nearest to the guest are 2 O at 1.83 Å."}, "C": {"r2SCAN_energy_eV": 0.11, "is": "Cl between the sites. Nearest to the guest are 1 O at 1.64 Å."}, "D": {"r2SCAN_energy_eV": 0.22, "is": "Cl 0.4 Å from a site of O, with a displaced O atom 2.8 Å from it. Nearest to the guest are 3 Al at 2.21 to 2.33 Å."}, "E": {"r2SCAN_energy_eV": 0.22, "is": "Cl 0.3 Å from a site of O, with a displaced O atom 2.5 Å from it. Nearest to the guest are 3 Al at 2.22 to 2.37 Å, 1 O at 2.54 Å and 1 O at 2.74 Å."}}, "hops": [{"hop": 1, "between": ["B", "C"], "largest_moves": "Al by 0.9 Å", "r2SCAN_energies_along_it_eV": [0.01, 0.16, 0.19, 0.16, 0.11]}, {"hop": 2, "between": ["C", "C"], "largest_moves": "Cl by 0.9 Å", "r2SCAN_energies_along_it_eV": [0.11, 0.23, 0.24, 0.23, 0.11], "is_the_highest": true}], "a_sequence_of_hops_that_repeats": [1, 2, 1], "at_the_highest_saddle": "Nearest to the guest are 1 O at 1.60 Å.", "r2SCAN_top_of_the_lowest_path_found_that_passes_through_A_as_relaxed_eV": 1.53}, "r2SCAN_as_relaxed_by_sites_in_the_supercell_eV": {"100": 0.37, "240": 0.24, "100, for the larger cell's form and saddle": 0.27}, "structures": {"about": "The cells are the host's r²SCAN ones. The atoms are those within 4.5 Å of the guest, in Å from it, as r²SCAN relaxed them. The saddle needn't lie beside the lowest form.", "space_group": "C2/m (12)", "conventional_cell_ang": [[11.807, 0.0, 0.0], [0.0, 2.909, 0.0], [-1.365, 0.0, 5.451]], "supercell_ang": [[2.729, 8.728, -10.903], [2.729, -8.728, -10.903], [-13.171, 0.0, 5.451]], "lowest_form": ["Cl 0.00 0.00 0.00", "Al -0.86 0.04 -2.05", "Al -0.65 1.67 1.48", "Al -0.75 -1.49 1.68", "O 1.16 -1.44 2.01", "O 1.21 1.53 1.98", "O -0.80 0.07 2.72", "O 2.18 1.50 -1.03", "O 0.66 -2.77 -0.25", "O -1.63 -1.48 -1.85", "Al 2.42 -1.46 0.65", "O -1.66 1.55 -1.85", "O 2.33 -1.39 -1.12", "O 0.66 0.04 -2.89", "O -0.62 -2.89 0.43", "O -0.30 2.98 0.22", "O -2.42 1.50 0.99", "Al 2.53 1.49 0.70", "O -2.47 -1.40 1.06", "Al -0.57 -2.87 -1.59", "Al 2.52 0.06 -2.20", "Al -0.68 2.97 -1.50", "Al -3.39 0.06 0.71", "Al 1.09 0.05 3.36", "O 3.39 0.00 1.00", "O -3.74 0.04 -1.01", "O 0.61 2.94 -2.75", "O 0.66 -2.85 -2.88", "O -0.77 3.00 2.74", "O -0.81 -2.91 2.85", "Al -3.49 -1.44 -2.14", "Al -3.51 1.52 -2.14", "Al 2.46 2.96 -2.13", "Al 2.52 -2.88 -2.22"], "highest_saddle": ["Cl 0.00 0.00 0.00", "O -1.22 0.00 1.03", "O 1.92 -1.46 -0.58", "O 1.92 1.46 -0.58", "O 0.27 0.00 -2.50", "Al -1.45 0.00 -2.08", "Al -1.15 -1.56 2.03", "Al -1.15 1.56 2.03", "Al 2.19 0.00 -1.75", "Al 2.10 -1.45 1.19", "Al 2.10 1.45 1.19", "O -2.09 -1.45 -1.33", "O -2.09 1.45 -1.33", "O 0.76 -1.45 2.44", "O 0.76 1.45 2.44", "O -0.75 -2.88 0.74", "O -0.75 2.88 0.74", "Al -1.09 -2.85 -0.99", "Al -1.09 2.85 -0.99", "O 3.03 0.00 1.51", "O -1.22 0.00 3.35", "O 0.21 2.86 -2.26", "O 0.21 -2.86 -2.26", "O -2.96 -1.51 1.60", "O -2.96 1.51 1.60", "Al 0.64 0.00 3.85", "Al 2.07 -2.93 -1.66", "Al 2.07 2.93 -1.66", "Al -3.78 0.00 1.23", "Al 0.46 -1.44 -3.73", "Al 0.46 1.44 -3.73", "O 2.25 1.45 -3.07", "O 2.25 -1.45 -3.07", "O 3.97 0.00 -1.37", "O -4.21 0.00 -0.47", "O -1.52 -1.34 -3.89", "O -1.52 1.34 -3.89", "O 3.03 -2.91 1.51", "O 3.03 2.91 1.51", "Al -3.93 -1.48 -1.58", "Al -3.93 1.48 -1.58"]}, "warnings_in_any_run_including_those_set_aside": {"cutoff_below_recommended": "The cutoff of 420 eV is below the recommended 500 eV.", "neb_end_point": "The last end point is at least 0.175 eV higher than another geometry on the same side of the energy maximum, so the barrier from this end point is underestimated.", "barrier_in_doubt": "The path is highest at an end point, so it has no barrier, to the accuracy of force_tolerance.", "lost_moment": "An atom or the cell lost its initial magnetic moment."}, "run_times": ["a first look at one charge, with several r²SCAN relaxations side by side, in our DFT code (101 atoms): 130 s on 16 vCPUs (AMD EPYC).", "a stretch of the search, which is many r²SCAN relaxations and elastic bands, in our DFT code, 3 runs (101 to 241 atoms): 1,280 to 6,295 s each on 16 vCPUs (AMD EPYC).", "r²SCAN single point, in our DFT code, 2 runs (101 atoms): 17 to 25 s each on 16 vCPUs (AMD EPYC).", "r²SCAN single point, at the higher cutoff and on the finer mesh, in our DFT code, 5 runs (241 atoms): 35 to 43 s each on 16 vCPUs (AMD EPYC).", "relaxations in r²SCAN and then in HSE06, in our DFT code, 3 runs (101 atoms): 62 to 66 s each on 16 vCPUs (AMD EPYC).", "elastic bands in r²SCAN and then in HSE06, with their ends' relaxations, in our DFT code, 2 runs (101 atoms): 285 to 337 s each on 16 vCPUs (AMD EPYC).", "HSE06 single point, in our DFT code (101 atoms): 36 s on 16 vCPUs (AMD EPYC).", "r²SCAN single points that test a closed shell against spin-polarised states, in our DFT code, 3 runs (101 to 241 atoms): 43 to 90 s each on 16 vCPUs (AMD EPYC, Intel Xeon)."]}